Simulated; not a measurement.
{"formula": "RbI", "space_group": "Fm-3m", "property": "an error bar on a formation energy", "method": {"name": "BEEF-vdW's ensemble, starting from the crystal as relaxed in r²SCAN+rVV10", "program": "VASP 6.6.1", "settings": {"compare": "elements"}, "run_in": "BEEF-vdW", "as_run": ["Energies in BEEF-vdW, by VASP. Each spread is one standard deviation over its ensemble of functionals, with the structures and densities held.", "The crystal was relaxed again in BEEF-vdW, and its volume grew by 11.1%."], "by_quantity": ["formation energy: BEEF-vdW, with its ensemble's spread"], "in_general": "The crystal, its elements and competing phases are relaxed in BEEF-vdW, a trained functional with an ensemble of variants (Wellendorff et al., 2012). Of our 124 nonmagnetic compounds, 65% had a measured enthalpy within one spread. BEEF-vdW's formation enthalpies were 0.18 eV per atom too shallow for insulators, 0.12 for carbides, nitrides and borides, and about right for intermetallics. The spread misses errors that all variants share, as in NiO. VASP gives the energies, their parts, forces and stresses, and ASE makes the ensemble's members from the parts. Our own scripts step the structures to their minima, take differences between phases, and work out the members' spread and shares."}, "notes": ["Energies in BEEF-vdW, by VASP. Each spread is one standard deviation over its ensemble of functionals, with the structures and densities held.", "It wasn't set against any competing phase."], "caution": "Some of these results are doubtful; see the notes after them.", "values": {"formation_energy_in_BEEF-vdW_in_eV_per_atom": "-1.585 (relaxed again to a volume 11% larger than its ground state's)", "spread_of_the_formation_energy_over_BEEF-vdW's_ensemble_in_eV_per_atom": "0.101 (relaxed again to a volume 11% larger than its ground state's)"}, "structure": {"cell": {"a": 7.303}, "sites": [["Rb", "4a", 0, 0, 0], ["I", "4b", 0.5, 0.5, 0.5]], "relaxed_in": "r²SCAN+rVV10", "starting_structure": "a measured one from the Crystallography Open Database"}, "notes_on_the_results": {"notes": ["The crystal was relaxed again in BEEF-vdW, and its volume grew by 11.1%.", "Formation energy: −1.585 eV per atom, with a spread of 0.101, from bcc Rb (space group Im-3m) and solid I₂ (space group Cmce).", "In BEEF-vdW the crystal relaxed again to a volume 11% larger than its ground state's. So a difference from a value for the ground state's structure may be partly the structure's."], "on_the_method": {"uncertainty_of_the_calculation": {"formation energy": "0.1 eV per atom"}}}, "run_times": {"this_calculation": ["VASP, BEEF-vdW single point (2 atoms, 4×4×4 k-mesh, light settings): 16 s on 16 vCPUs (AMD EPYC).", "The learned potential PET-OMat, finite-difference Hessian to precondition DFT's relaxation, 2 runs (2 atoms): 8 to 9 s each on 4 vCPUs (AMD EPYC).", "VASP, BEEF-vdW relaxation, 2 runs (2 atoms): 64 s (6×6×6 k-mesh, 3 steps) and 89 s (4×4×4 k-mesh, 5 steps) on 16 vCPUs (AMD EPYC).", "VASP, BEEF-vdW single point with its error ensemble, 3 runs: from 19 s (2 atoms, 6×6×6 k-mesh) to 27 s (4 atoms, 108 k-points) on 16 vCPUs (AMD EPYC), summing to 73 s.", "Together these used 66 vCPU-minutes."]}}